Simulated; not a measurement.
{"property": "XPS core-level shifts at a defect", "host": "α-quartz SiO₂", "formula": "SiO2", "space_group": "P3_221", "defect": "S on a site of O next to a vacancy of Si", "symbol": "S_O–v_Si(-2)", "charge": -2, "series": ["Core-level shifts of S in α-quartz SiO₂", "Core-level shifts of the host's atoms around a guest on a site of O next to a vacancy of Si in α-quartz SiO₂"], "method": "Every value is calculated by DFT, and not measured, in the plane-wave PAW program VASP 6.6.1. The cell has 144 sites, on a lattice from r²SCAN in our DFT code, with one mean-value k-point, a cutoff of 410 eV and the PAW files O, S_GW and Si_GW. The start is the lowest state of this charge in an earlier search of many sites, shapes and spins, in r²SCAN and HSE06. Its relaxation is in the meta-GGA r²SCAN, as a closed shell. That state's bonds, charges and core levels are used to choose at most three atoms, within 5.5 Å of the defect. On that structure, r²SCAN, the screened hybrid HSE06 and the GGA PBEsol give each one's binding energy as the difference of two total energies (ΔSCF), without and with a whole core hole. Its electron leaves the cell, the valence electrons relax, and the atoms and the other core electrons are held. The hole has no spin, and there is no spin–orbit coupling. Such an energy holds a constant of the PAW file, so only its shift is given, from a reference in the same supercell. Our own code aligns each cell with the perfect one by its far atoms' core levels, and takes out the potential of a charged defect's images, as Kumagai and Oba's point charges (Phys. Rev. B 89, 195205) in the crystal's calculated static permittivity. Bader charges are from critic2, with the smooth valence density summed in the whole density's basins, so they can differ from all-electron ones. The warm-ups start from neutral atoms' density, which in a charged cell draws a harmless warning from VASP's mixer (BRMIX).", "definitions": "A positive shift is to a higher binding energy. It's that between two peaks of one sample, with one Fermi level, in the limit of few defects. A defect that moves the Fermi level also moves all the peaks together, which isn't counted. A charged defect's own potential is counted, with no screening by free carriers or by a nearby defect of the other sign. The initial-state part is from the Kohn–Sham core level in the ground state, and the screening part is the rest, which is negative where the electrons screen the hole better than at the reference. The final state is the one that an SCF with a closed shell reached, and there are no satellites, widths or intensities. Few atoms lie beside a dilute defect, so a shift doesn't show that its peak could be seen. A small v is a vacancy.", "lab_check": "This method missed its lab check, whose mark was a mean miss of 25%. On 36 shifts of a host's atom with one or two known bonds changed, r²SCAN's mean miss was 0.63 eV, or 56% of the measured shifts' mean size (59% in HSE06 and 52% in PBEsol). Of the 34 that were measured at 0.3 eV or more, it gave 33 the right sign and 1 almost no shift, but it gave the smaller shift of Si–H in silicon the wrong sign. All are lines of O, C, Si, Ge or As, so no metal's line was checked, and none was measured at a lone defect in a bulk crystal. They are of the same bond at a surface, at an interface or in a film, where its strain, screening and charge differ. Our shift was too large in 13 of the 14 where our defect was charged (mostly O–H), and too small in 15 of the 22 where it was neutral. On 6 shifts between two forms of a guest, mostly in heavily doped or implanted samples, r²SCAN's mean miss was 2.55 eV (89%), with every sign right. Most of that miss is from two shifts in SiO₂ between forms of opposite charge, which it made about 2.5 times too large.", "known_error": "In our tests in r²SCAN, a cell about twice as large moved 35 shifts at 16 charged defects by a mean 0.02 eV (1.5% of their mean size) and at most 0.08, and 12 shifts at 6 neutral ones by a mean 0.04 eV (6%) and at most 0.15, at a deep defect in silicon. A cutoff of 600 eV with harder PAW files for the light elements moved 20 shifts by a mean 0.01 eV (0.7%). Like atoms' core levels in the perfect cells differ by up to 0.04 eV, and mostly by under 0.01, so a shift of under 0.1 eV means little. Searching 61 defects again, with three times the random moves, found a lower state at 7 of their 183 stable charges (4%).", "notes": ["In our tests on a few gas molecules, the frozen core of this PAW file for S made S 2p shifts about 6% larger than all-electron ΔSCF's in PySCF.", "In our tests on a few gas molecules, the frozen core of this PAW file for Si made Si 2p shifts about 10% larger than all-electron ΔSCF's in PySCF with bonds to F or Cl, and about 20% with bonds to O."], "lines": [{"line": "S 2p", "atom": "S2", "which": "the defect's own S", "neighbours_in_r²SCAN": "1 O at 1.71 Å and 1 Si at 2.13 Å", "Bader_charge_in_r²SCAN_e": -0.15, "against": "the line of S_O(0) in the same crystal", "shift_eV": {"r²SCAN": -0.93, "HSE06": -0.86, "PBEsol": -0.96}, "agreement_between_methods": "The three methods agree on the sign. They span 0.10 eV, or 11% of their mean size.", "parts_in_r²SCAN_eV": {"initial_state": -0.87, "screening": -0.06}, "alignment_and_images_included_in_r²SCAN_eV": -1.5, "reference_sites_in_r²SCAN": [{"neighbours": "2 Si at 2.07 to 2.08 Å", "Bader_charge_e": -1.39}]}, {"line": "O 1s", "atom": "O4", "which": "the O whose bonds the defect changes most, or one of several such, which is on or near a site of its own, 1.4 Å from the nearest part of the defect", "neighbours_in_r²SCAN": "1 Si at 1.62 Å and 1 S at 1.71 Å", "Bader_charge_in_r²SCAN_e": -1.35, "against": "the line of O in the perfect crystal", "shift_eV": {"r²SCAN": -2.24, "HSE06": -2.23, "PBEsol": -2.2}, "agreement_between_methods": "The three methods agree on the sign. They span 0.04 eV, or 2% of their mean size.", "parts_in_r²SCAN_eV": {"initial_state": -1.49, "screening": -0.75}, "alignment_and_images_included_in_r²SCAN_eV": -1.42, "reference_sites_in_r²SCAN": [{"neighbours": "2 Si at 1.61 to 1.62 Å", "Bader_charge_e": -1.62}]}, {"line": "Si 2p", "atom": "Si5", "which": "the Si whose bonds the defect changes most, or one of several such, which is on or near a site of its own, 1.8 Å from the nearest part of the defect", "neighbours_in_r²SCAN": "4 O at 1.64 to 1.90 Å and 1 S at 2.13 Å", "Bader_charge_in_r²SCAN_e": 3.13, "against": "the line of Si in the perfect crystal", "shift_eV": {"r²SCAN": -2.25, "HSE06": -2.21, "PBEsol": -2.22}, "agreement_between_methods": "The three methods agree on the sign. They span 0.04 eV, or 2% of their mean size.", "parts_in_r²SCAN_eV": {"initial_state": -1.66, "screening": -0.59}, "alignment_and_images_included_in_r²SCAN_eV": -1.42, "reference_sites_in_r²SCAN": [{"neighbours": "4 O at 1.61 to 1.62 Å", "Bader_charge_e": 3.23}]}], "structure_in_r²SCAN": {"shape": "One O lies between the sites, with 2 Si at 1.60 to 1.78 Å. One S lies 0.87 Å from a 2-fold site of O, with 1 O at 1.71 Å and 1 Si at 2.13 Å. A 2-fold site of O is empty, 1.05 Å from the O and 3.19 Å from the S. A 4-fold site of Si is empty, 1.81 Å from the O and 1.81 Å from the S. The two empty sites are 1.61 Å apart. Those two atoms are 2.83 Å apart.", "largest_force_eV_per_Å": 0.02, "triplet_above_the_closed_shell_at_this_structure_and_k_point_eV": 3.21, "nearest_and_most_shifted_atoms": {"columns": "atom, x, y and z (Å from the defect's middle), Bader charge (e), and initial-state shift (eV; O 1s, S 2p and Si 2p) from its own site in the perfect crystal, or for one of the defect's own atoms from its reference", "rows": ["O1 -0.746 0.860 -0.146 -1.59 -2.73", "S2 0.186 -1.432 1.227 -0.15 -0.87", "Si3 -0.953 1.422 -1.634 +3.22 -1.68", "O4 1.565 -0.544 0.742 -1.35 -1.49", "Si5 -1.541 -0.207 1.032 +3.13 -1.66", "O6 0.528 -1.324 -1.927 -1.54 -5.01", "O7 0.301 1.991 -2.576 -1.61 -1.50", "O8 -2.923 -0.233 0.158 -1.62 -2.10", "O9 -2.219 -1.645 2.073 -1.58 -2.64", "O10 -1.838 0.466 -2.598 -1.62 -1.73", "O11 -1.851 2.806 -1.467 -1.62 -1.74", "O12 -1.765 0.839 2.282 -1.61 -2.12", "Si13 2.829 -0.720 1.745 +3.22 -1.46", "O14 2.710 -2.077 2.617 -1.62 -1.35", "Si15 1.485 -2.511 -2.154 +3.17 -3.09", "O16 0.828 -3.954 2.920 -1.63 -1.19", "O17 2.673 -2.166 -3.297 -1.62 -2.01", "O18 0.746 -3.893 -2.714 -1.63 -1.93"]}, "references": {"S_O(0)": "One S lies 0.62 Å from a 2-fold site of O, with 2 Si at 2.07 to 2.08 Å."}, "primitive_cell_Å": ["4.9192 0.0000 0.0000", "-2.4596 4.2602 0.0000", "0.0000 0.0000 5.4160"], "supercell_matrix": [[-2, 1, 0], [-2, -3, 0], [2, 1, 2]], "nearest_image_Å": 13}, "run_times": ["r²SCAN relaxation in VASP, with core levels and a triplet's single point, 2 runs (143 to 144 atoms): 862 to 1,384 s each on 16 vCPUs (AMD EPYC).", "r²SCAN relaxation of the perfect cell in VASP, with core levels and Bader charges (144 atoms): 271 s on 16 vCPUs (Intel Xeon).", "r²SCAN single point in VASP, and its Bader charges in critic2, 3 runs (143 to 144 atoms): 183 to 193 s each on 16 vCPUs (AMD EPYC).", "r²SCAN single points without a core hole and with each, in VASP, from a semilocal warm-up, 4 runs (143 to 144 atoms): 248 to 844 s each on 16 vCPUs (AMD EPYC, Intel Xeon).", "HSE06 single point without a core hole, in VASP, from a semilocal warm-up, 3 runs (143 to 144 atoms): 608 to 708 s each on 16 vCPUs (AMD EPYC).", "HSE06 single point with a core hole, in VASP, from a semilocal warm-up, 6 runs (143 to 144 atoms): 463 to 1,044 s each on 16 vCPUs (AMD EPYC, Intel Xeon).", "PBEsol single points without a core hole and with each, in VASP, from a semilocal warm-up, 4 runs (143 to 144 atoms): 152 to 383 s each on 16 vCPUs (AMD EPYC).", "PBEsol single point without a core hole, in VASP, from a semilocal warm-up (144 atoms): 74 s on 16 vCPUs (Intel Xeon)."]}